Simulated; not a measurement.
{"formula": "CaCuMg6O8", "space_group": "P4/mmm", "property": "a calculation that gave no result", "of": {"calculation": "magnetocrystalline anisotropy", "settings": {"functional": "r2SCAN", "self-consistent": false}}, "method": {"name": "magnetocrystalline anisotropy, for the crystal as relaxed in r²SCAN+U (U = 3 eV on Cu)", "program": "dft"}, "notes": ["The remaining notes are on the crystal's structure and ground state.", "In our tests on ten oxides and oxychlorides of divalent Cu, the gap in r²SCAN with a U missed measured ones by 0.4 eV on average, and was from 1.0 too narrow to 0.4 too wide.", "r²SCAN+U can choose the wrong magnetic order, or give one to a crystal that really has none."], "structure": {"cell": {"a": 4.359, "c": 8.415}, "sites": [["Ca", "1a", 0, 0, 0], ["Cu", "1b", 0, 0, 0.5], ["Mg", "1c", 0.5, 0.5, 0], ["Mg", "1d", 0.5, 0.5, 0.5], ["Mg", "4i", 0, 0.5, 0.2592], ["O", "2e", 0, 0.5, 0.5], ["O", "2f", 0, 0.5, 0], ["O", "2g", 0, 0, 0.2679], ["O", "2h", 0.5, 0.5, 0.2503]], "relaxed_in": "r²SCAN+U (U = 3 eV on Cu)", "starting_structure": "a calculated one from the Alexandria database"}, "ground_state": {"method": "r²SCAN+U", "program": "dft", "energy_above_hull_meV_per_atom": 92, "magnetic_order": "antiferromagnetic"}, "notes_on_the_results": {"notes": ["The anisotropy is not settled, since the spins' response to spin–orbit coupling could not be solved in second variation. Self-consistent runs, which don't need that response, weren't made."]}, "run_times": {"this_calculation": ["r²SCAN single point with force-theorem magnetic anisotropy, stopped by an error (32 atoms, 32 k-points, spin-polarised): 56 s on 16 vCPUs (Intel Xeon).", "r²SCAN single point (32 atoms, 32 k-points, spin-polarised): 99 s on 4 vCPUs (Intel Xeon).", "r²SCAN single point (32 atoms, 147 k-points, spin-polarised): 45 s on 16 vCPUs (Intel Xeon).", "pymatgen, Ewald sums of magnetic dipoles: 2 s on 4 vCPUs (AMD EPYC).", "Together these used 34 vCPU-minutes."]}}